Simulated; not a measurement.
{"formula": "GdRu2Ge2", "space_group": "I4/mmm", "property": "plasma frequency and Fermi velocity", "method": {"name": "r²SCAN", "program": "The DFT code and BoltzTraP2 26.3.1", "known_error": "In our tests on 28 metals, its plasma frequencies missed the measured ones by 13% in the median and were mostly too high, most of all in the magnets Fe and FeSn, at 1.7 and 2.6 times the measured."}, "notes": ["BoltzTraP2 interpolated the bands from 210 irreducible k-points. The sums over the Fermi surface are at 300 K, without spin–orbit coupling. The plasma frequency is Drude's, unscreened. All electrons are taken to have one mean free path λ, which isn't calculated. Correlations that make electrons heavier are left out.", "These are the figures of the magnetic order that is given, and can change much with that order.", "The remaining notes are on the crystal's structure and ground state.", "r²SCAN can choose the wrong magnetic order in a metal."], "caution": "The crystal's structure or ground state is in some doubt; see the notes after the results.", "values": {"plasma_frequency_eV": 4.39, "rms_fermi_velocity_1e5_m_per_s": 5.31, "resistivity_times_mean_free_path_1e-16_ohm_m2": 14.3, "lowest_plasma_frequency_eV": 3.72, "highest_plasma_frequency_eV": 5.49, "resistivity_times_mean_free_path_along_best_axis_1e-16_ohm_m2": 9.57, "resistivity_times_mean_free_path_along_worst_axis_1e-16_ohm_m2": 19.1, "spin_polarisation_of_current_percent": 21}, "structure": {"cell": {"a": 4.251, "c": 9.854}, "sites": [["Gd", "2a", 0, 0, 0], ["Ru", "4d", 0, 0.5, 0.25], ["Ge", "4e", 0, 0, 0.3682]], "relaxed_in": "r²SCAN", "starting_structure": "a calculated one from the Open Quantum Materials Database"}, "ground_state": {"method": "r²SCAN", "program": "dft", "energy_above_hull_meV_per_atom": 0, "magnetic_order": "ferromagnetic", "kind_of_order_is_decided_in_this_method": false}, "notes_on_the_results": {"notes": ["The plasma frequency is 3.72 eV in the ab plane and 5.49 along c, with a root mean square of 4.39.", "The resistivity times λ is 19.1 × 10⁻¹⁶ Ω m² in the ab plane and 9.57 along c, with a harmonic mean of 14.3.", "The mean plasma frequency is 3.42 eV for the majority spin and 2.76 eV for the minority spin, which add in squares. In these sums the two spins have 0.21 and 0.25 states per eV and atom, with root-mean-square velocities of 6.10 and 4.54 × 10⁵ m/s. With one relaxation time, the current's spin polarisation is 21%, in favour of the majority spin.", "The remaining notes are on the crystal's structure and ground state.", "The magnetic order is undecided, since the lowest states are too close to rank with confidence."]}, "run_times": {"this_property": ["r²SCAN single point with band energies (5 atoms, 1,024 k-points, bands at 89 k-points, spin-polarised): 22 s on 4 vCPUs (AMD EPYC).", "r²SCAN single point with band energies, 2 runs (5 atoms, 1,024 k-points, spin-polarised): 12 s (bands at 210 k-points) and 14 s (bands at 320 k-points) on 16 vCPUs (AMD EPYC).", "BoltzTraP2, band interpolation and Boltzmann transport, 2 runs (5 atoms, 10 bands): 11 s (89 irreducible k-points) and 11 s (210 irreducible k-points) on 4 vCPUs (AMD EPYC).", "Together these used 9.9 vCPU-minutes."]}}